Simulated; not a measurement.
{"formula": "SrHfV2O8", "space_group": "C2/m", "property": "band gap under pressure", "method": {"name": "r²SCAN, from cells of slightly less and more volume with the shape and atoms relaxed, at 0 K", "program": "dft", "known_error": "In our tests of r²SCAN on nine mostly stiff crystals without moments, the gap's dE/d ln V was on average 1.0 eV from the measured one and its dE/dP 7 meV per GPa, though a soft crystal's error per GPa can be many times that."}, "notes": ["The slopes leave out spin–orbit coupling, which can change them.", "The remaining notes are on the crystal's structure and ground state.", "In our tests on thirteen oxides of pentavalent V, the gap in r²SCAN was from 13% narrower than the measured one to 30% wider, and more often wider."], "caution": "Some of these results are doubtful; see the notes after them.", "values": {"gap_slope_with_pressure_meV_per_GPa": 18.4, "gap_slope_with_log_volume_eV": -0.89, "least_direct_gap_slope_with_log_volume_eV": -1.32, "hydrostatic_bulk_modulus_GPa": 48.5}, "structure": {"cell": {"a": 8.736, "b": 5.731, "c": 7.344, "beta": 91.18}, "sites": [["Sr", "2a", 0, 0, 0], ["Hf", "2c", 0, 0, 0.5], ["V", "4i", 0.366, 0, 0.7265], ["O", "4i", 0.2307, 0, 0.5578], ["O", "4i", 0.2875, 0, 0.9281], ["O", "8j", 0.025, 0.2449, 0.293]], "relaxed_in": "r²SCAN", "starting_structure": "a calculated one, made by putting other elements into a structure from the Materials Project or the Crystallography Open Database and relaxing it with the learned potential PET-OMat"}, "ground_state": {"method": "r²SCAN", "program": "dft", "energy_above_hull_meV_per_atom": 1, "band_gap_eV": 3.47, "band_gap_with_spin_orbit_eV": 3.47, "magnetic_order": "none"}, "notes_on_the_results": {"notes": ["With 2% less and more volume (steps of 0.02 in ln V), and the shape and atoms relaxed, the pressure changes by +0.97 and −0.97 GPa, which is a bulk modulus of 48.5 GPa. Each 1% of volume changes a by 0.69%, b by 0.06% and c by 0.24%, and the angles too.", "The r²SCAN gap changes by +18 meV when squeezed and by −18 meV when stretched, so dE/d ln V is −0.89 eV and dE/dP is 18.4 meV per GPa.", "The least direct gap changes by +26 meV when squeezed and by −26 meV when stretched, so its dE/d ln V is −1.32 eV and its dE/dP is 27.2 meV per GPa.", "A slope of under 1 eV in the volume is within the method's error, so even its sign is unsure."]}, "run_times": {"this_property": ["r²SCAN relaxation in a fixed cell, 7 runs (12 atoms, 245 k-points): from 13 s (2 steps) to 27 s (6 steps) on 16 vCPUs (AMD EPYC), summing to 2.3 min.", "r²SCAN single point with band energies, 3 runs (12 atoms, 48 k-points): from 17 s (bands at 56 k-points) to 17 s (bands at 51 k-points) on 4 vCPUs (AMD EPYC), summing to 51 s.", "Together these used 40 vCPU-minutes."]}}